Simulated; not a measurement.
{"formula": "Y3SbS2", "space_group": "P-3m1", "property": "Bader charges", "method": {"name": "r²SCAN, with Bader's analysis of the density", "program": "our DFT code", "known_error": "In our tests on over 100 crystals, our DFT code's and VASP's mean charges of an element differed by 0.01 e in the median, and by about 0.3 e at most, in perchlorates, where our DFT code's match a calculation with all the electrons."}, "notes": ["A Bader charge is not an oxidation state: in a salt it's usually smaller, and in an alloy it also counts how the atoms share the space.", "Our own script averages the atoms' charges, and gives any maximum of the density on a bond between two like atoms of a non-metal or metalloid to those atoms.", "Electrons between the atoms, as in an electride, count as an atom's unless the density has a maximum there.", "The values leave out spin–orbit coupling."], "values": {"mean_charges_e": {"Y": 1.72, "Sb": -1.75, "S": -1.71}, "mean_basin_volumes_Å3": {"Y": 16.0, "Sb": 38.5, "S": 28.3}}, "structure": {"cell": {"a": 4.078, "c": 9.925}, "sites": [["Y", "1a", 0, 0, 0], ["Y", "2d", "1/3", "2/3", 0.3093], ["Sb", "1b", 0, 0, 0.5], ["S", "2d", "1/3", "2/3", 0.8455]], "relaxed_in": "r²SCAN", "starting_structure": "a calculated one from the Open Quantum Materials Database"}, "ground_state": {"method": "r²SCAN", "program": "our DFT code", "energy_above_hull_meV_per_atom": 46, "magnetic_order": "none"}, "run_times": {"this_property": ["Our DFT code, r²SCAN single point with Bader charges (6 atoms, 576 k-points): 10 s on 4 vCPUs (AMD EPYC)."]}}